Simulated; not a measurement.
{"formula": "Ag3In2SbSe6", "space_group": "P-3m1", "property": "Mössbauer parameters", "of": {"nucleus": "121Sb"}, "method": {"name": "r²SCAN", "program": "dft", "known_error": "In our tests its isomer shifts missed 16 measured ones by 0.5 mm/s on average, and its quadrupole couplings missed 83 measured ones of various elements, three of them Sb's, by 10% in the median."}, "notes": ["The parameters are for atoms at rest. Velocities are for the γ ray of 37.13 keV. The coupling is eQVzz, for the ground level's tabulated quadrupole moment Q of −543 mb (Stone, IAEA, INDC(NDS)-0833, 2021).", "The isomer shift is against InSb, from the density at the nucleus by a straight line that is fitted to the measured shifts of 16 sites. In our tests that line put InSb itself at +0.47 mm/s, and not at zero. How well it ranks similar crystals hasn't been tested.", "Spin–orbit coupling is left out, which can move the gradients at and beside In and Sb. In our tests it moved some heavy elements' by next to nothing, and Bi's in Bi₂Se₃ by over half."], "structure": {"cell": {"a": 3.997, "c": 19.867}, "sites": [["Ag", "1a", 0, 0, 0], ["Ag", "2d", "1/3", "2/3", 0.3287], ["In", "2d", "1/3", "2/3", 0.8349], ["Sb", "1b", 0, 0, 0.5], ["Se", "2c", 0, 0, 0.2462], ["Se", "2d", "1/3", "2/3", 0.0863], ["Se", "2d", "1/3", "2/3", 0.5862]], "relaxed_in": "r²SCAN", "starting_structure": "a calculated one from the Alexandria database"}, "values": {"sites": {"Sb": {"isomer_shift_mm_per_s": -7.06, "quadrupole_coupling_mm_per_s": -1.45, "Vzz_1e21_V_per_m2": 3.3, "asymmetry": 0, "Vzz_axis": "along c"}}}, "ground_state": {"method": "r²SCAN", "program": "dft", "energy_above_hull_meV_per_atom": 49, "magnetic_order": "none"}, "notes_on_the_results": {"notes": ["By Löwdin's projections, Sb's valence shell holds 1.92 s and 2.47 p electrons, of which the p orbital along the axis of Vzz holds 0.80 electrons, and the two across it 0.84 each on average. These counts move charge from anions to cations, so they compare only between sites with like neighbours, and to about 0.03 electron. In our tests an imbalance of under 0.2 electron followed the gradient poorly. In a few test crystals an s electron was worth about −19 mm/s of shift, and a p electron +1."]}, "run_times": {"this_property": ["r²SCAN single point with electric field gradients, 2 runs (12 atoms): 16 s (441 k-points) and 26 s (882 k-points) on 16 vCPUs (Intel Xeon).", "r²SCAN single point (12 atoms, 441 k-points): 26 s on 16 vCPUs (Intel Xeon).", "Together these used 18 vCPU-minutes."]}}